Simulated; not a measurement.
{"material": "amorphous Hf₀.₈Zr₀.₂O₂ on monolayer MoTe₂", "family": "amorphous insulators on monolayer channels", "design": {"channel": "MoTe2", "host": "Hf", "guest": "Zr", "share": 0.2, "nitrogen": 0}, "what": "one periodic stack of amorphous Hf₀.₈Zr₀.₂O₂ and monolayer MoTe₂, with two interfaces", "formula": "Hf36Mo12Zr9H8O94Te24", "method": "A stack is periodic, with one perfect trigonal prismatic sheet of 12 formula units between the two faces of a film of the insulator. The film was melted and quenched alone by the learned potential PET-MAD, with every mass set to 25 u, and four hydrogens on each face, which extra anions balance (two H₂O in an oxide). Restraints kept it within 21 Å, the anions apart, and each hydrogen on an anion near its face. That potential, with D3's dispersion, laid the sheet on the film and set the stack's height. Then r²SCAN+rVV10 relaxed its atoms for up to about eight steps at Γ, and r²SCAN at one other k-point lined up the sheet and the film's middle by the potentials at their atoms. The insulator's edges are medians over 6 cells of the glass alone, which PET-MAD quenched and r²SCAN relaxed. They are from PBE0 with 1/ε∞ of exact exchange, in one snapshot of PET-MAD's zero-point and 300 K vibrations. The sheet is cut from the 2H crystal, as r²SCAN+rVV10 relaxes that. Its edges are the free sheet's in HSE06, each moved as spin–orbit coupling moves r²SCAN's. The code is our DFT code, but for the crystal, the spin–orbit shifts and the glass's ε∞, which are VASP's.", "check_against_measurements": {"summary": "This method failed its check, against 20 barriers for holes by photoemission on MoS₂ and WS₂ of one or more layers. A change of insulator was 1.31 eV off (root mean square), where 0.5 was allowed and predicting no change gives 1.28. The values were 1.0 eV off, and the worst, one each of TiO₂ and ZnO, 2.5 eV. Three changes of channel on silica were 0.95 eV off, against 0.57. Six conduction edges by internal photoemission were from 0.4 eV too low to 1.4 eV too high. These figures are from before hydrogen was tethered to the anions in the melt. The channel's gap, which the barrier for electrons subtracts, is unchecked, as are the density, the permittivity and the bonds.", "properties": {}}, "caveats": ["The barriers rest on the dipoles of the film's faces, which the potential and the assumed amount of hydrogen set, and the standard errors leave that out. The potential feels no long-range field, and nothing keeps a film unpolarised. So a stack's barriers are for the film's middle, between faces whose own can differ by 2 eV. An insulator that is grown on a sheet may meet it quite differently, and its screening of the sheet's gap isn't included.", "A stack has a gap if r²SCAN gives it over 0.3 eV at its one k-point. The others are averaged in, and the mean is unsound if they are the majority.", "By our own rule, a cell is partly crystallised if its cations' strongest Bragg peak is over half a perfect crystal's. Glassy ones have 0.15 to 0.4 of it, and some lie between.", "The hybrid's gaps of these glasses can miss those of real films by about 2 eV either way. Silica's is 9.9 eV against a measured 8.9 (Afanas'ev and Stesmans, 2000).", "The quick quench leaves defects in some films, such as molecules of water, or silicon with under four anions."], "this_stack": {"electron_barrier_ev": 2.27, "hole_barrier_ev": 2.422, "r2scan_gap_at_one_k_point_ev": 1.503}, "mean_of_all_stacks": {"electron_barrier_ev": 1.819, "hole_barrier_ev": 2.875, "percent_with_a_gap": 100.0}, "partly_crystallised": false, "strongest_bragg_peak_of_the_cations": 0.363, "closest_pair_across_without_hydrogen": {"atoms": "Te–O", "angstrom": 2.98}, "hydrogens_on_no_anion": 0, "quench_ps": 13.8, "structure_from_learned_potential": {"lattice_angstrom": [[12.271, 0.0, 0.0], [-6.135, 10.627, 0.0], [0.0, 0.0, 23.336]], "sites_fractional": [["Mo", 0.1537, 0.6878, 0.0768], ["Te", 0.821, 0.357, 0.0038], ["Te", 0.8217, 0.3553, 0.1546], ["Mo", 0.3214, 0.022, 0.0766], ["Te", 0.9862, 0.6883, 0.0006], ["Te", 0.9893, 0.6901, 0.155], ["Mo", 0.1542, 0.1911, 0.0769], ["Te", 0.8183, 0.8531, 0.0011], ["Te", 0.8232, 0.8583, 0.1556], ["Mo", 0.3209, 0.522, 0.0783], ["Te", 0.9883, 0.1886, 0.999], ["Te", 0.9877, 0.1902, 0.1543], ["Mo", 0.4896, 0.8558, 0.0767], ["Te", 0.1565, 0.5223, 0.0001], ["Te", 0.1537, 0.5227, 0.1545], ["Mo", 0.4847, 0.3535, 0.0799], ["Te", 0.1531, 0.0216, 0.0004], ["Te", 0.1537, 0.0239, 0.1523], ["Mo", 0.6537, 0.6907, 0.0808], ["Te", 0.3216, 0.3559, 0.0006], ["Te", 0.3187, 0.3551, 0.1563], ["Mo", 0.8218, 0.023, 0.0772], ["Te", 0.4886, 0.6878, 0.0016], ["Te", 0.4855, 0.69, 0.1557], ["Mo", 0.6526, 0.187, 0.0777], ["Te", 0.3213, 0.8546, 0.9999], ["Te", 0.3228, 0.8543, 0.1523], ["Mo", 0.8206, 0.5243, 0.0793], ["Te", 0.4872, 0.1899, 0.0005], ["Te", 0.4865, 0.1858, 0.1551], ["Mo", 0.986, 0.8544, 0.0775], ["Te", 0.6494, 0.5234, 0.0054], ["Te", 0.6532, 0.5215, 0.1568], ["Mo", 0.99, 0.3561, 0.0772], ["Te", 0.6546, 0.0217, 0.9996], ["Te", 0.655, 0.0219, 0.1543], ["O", 0.7778, 0.0512, 0.7575], ["Hf", 0.1246, 0.3289, 0.3428], ["Hf", 0.4013, 0.7945, 0.5515], ["O", 0.7247, 0.1242, 0.6281], ["O", 0.9883, 0.5601, 0.5417], ["O", 0.1506, 0.0146, 0.6648], ["O", 0.8751, 0.9098, 0.5621], ["O", 0.9576, 0.5295, 0.4364], ["Hf", 0.4115, 0.0715, 0.5302], ["Hf", 0.1852, 0.3204, 0.7414], ["O", 0.1034, 0.1915, 0.4027], ["O", 0.1258, 0.1413, 0.576], ["Hf", 0.3476, 0.1113, 0.3814], ["O", 0.3604, 0.4921, 0.7145], ["O", 0.2899, 0.2341, 0.7146], ["O", 0.5749, 0.1806, 0.5694], ["O", 0.6739, 0.7395, 0.7218], ["Hf", 0.6578, 0.5, 0.8149], ["O", 0.9086, 0.8224, 0.6731], ["O", 0.1638, 0.3205, 0.5021], ["O", 0.5209, 0.5383, 0.7904], ["O", 0.245, 0.7145, 0.4983], ["O", 0.4876, 0.8783, 0.3717], ["O", 0.0794, 0.4362, 0.298], ["Hf", 0.5155, 0.6125, 0.4996], ["Hf", 0.7851, 0.4236, 0.7147], ["O", 0.0128, 0.3566, 0.4052], ["O", 0.7875, 0.9563, 0.654], ["Hf", 0.9976, 0.0219, 0.3608], ["Hf", 0.841, 0.5484, 0.4879], ["O", 0.8271, 0.6799, 0.4323], ["Hf", 0.8799, 0.1746, 0.6938], ["O", 0.6747, 0.3079, 0.6493], ["O", 0.6078, 0.6797, 0.3492], ["O", 0.2033, 0.881, 0.2589], ["O", 0.9583, 0.861, 0.3142], ["O", 0.6728, 0.419, 0.4373], ["Hf", 0.7702, 0.0083, 0.5648], ["O", 0.4184, 0.2532, 0.5473], ["O", 0.8322, 0.4057, 0.3269], ["Hf", 0.2232, 0.9053, 0.6335], ["O", 0.1977, 0.7149, 0.3318], ["O", 0.4963, 0.7209, 0.859], ["O", 0.0757, 0.1676, 0.2907], ["O", 0.4532, 0.7117, 0.4453], ["O", 0.5693, 0.4875, 0.5253], ["O", 0.6701, 0.5126, 0.3276], ["Hf", 0.4331, 0.2114, 0.7523], ["O", 0.456, 0.4817, 0.4342], ["Hf", 0.1354, 0.0564, 0.7614], ["O", 0.8682, 0.5241, 0.639], ["O", 0.3915, 0.6159, 0.5491], ["O", 0.3043, 0.7201, 0.621], ["O", 0.4107, 0.1513, 0.6579], ["O", 0.5172, 0.1334, 0.3471], ["O", 0.1874, 0.5803, 0.4105], ["O", 0.8997, 0.129, 0.3567], ["O", 0.6741, 0.7762, 0.4815], ["Hf", 0.0489, 0.5531, 0.6328], ["Hf", 0.1006, 0.5133, 0.7747], ["O", 0.2748, 0.9166, 0.3963], ["O", 0.036, 0.9605, 0.4408], ["Hf", 0.8722, 0.6822, 0.6198], ["O", 0.8167, 0.8715, 0.3899], ["O", 0.7458, 0.3897, 0.8026], ["O", 0.7582, 0.2032, 0.8653], ["O", 0.5361, 0.1267, 0.7448], ["O", 0.584, 0.3954, 0.7317], ["Hf", 0.8673, 0.1923, 0.4436], ["O", 0.238, 0.0044, 0.5592], ["O", 0.2642, 0.6841, 0.7936], ["O", 0.4465, 0.9392, 0.4834], ["O", 0.002, 0.4764, 0.8483], ["O", 0.7005, 0.0061, 0.4229], ["Zr", 0.6818, 0.1197, 0.7912], ["Hf", 0.3974, 0.6037, 0.7938], ["O", 0.5372, 0.946, 0.6932], ["O", 0.2988, 0.1832, 0.45], ["Zr", 0.5499, 0.5403, 0.6971], ["O", 0.741, 0.1313, 0.5173], ["O", 0.9908, 0.9037, 0.7894], ["O", 0.9321, 0.1427, 0.6063], ["O", 0.0229, 0.3228, 0.7406], ["O", 0.4677, 0.3112, 0.3697], ["O", 0.4966, 0.309, 0.8325], ["O", 0.487, 0.1605, 0.4526], ["O", 0.9403, 0.3498, 0.6286], ["Hf", 0.4878, 0.34, 0.4663], ["O", 0.5182, 0.9477, 0.8221], ["Zr", 0.3877, 0.8523, 0.7554], ["Zr", 0.1211, 0.8437, 0.3341], ["O", 0.7353, 0.4051, 0.5414], ["O", 0.9627, 0.6657, 0.3408], ["Hf", 0.9788, 0.9999, 0.6358], ["O", 0.727, 0.2247, 0.4099], ["Hf", 0.8316, 0.385, 0.8719], ["Hf", 0.3156, 0.7638, 0.4165], ["Zr", 0.6685, 0.334, 0.3624], ["Hf", 0.2904, 0.2137, 0.6267], ["O", 0.2085, 0.3451, 0.6378], ["O", 0.1511, 0.1996, 0.8039], ["Hf", 0.8074, 0.6958, 0.3504], ["Hf", 0.5864, 0.377, 0.5955], ["O", 0.9141, 0.0714, 0.4868], ["O", 0.292, 0.0694, 0.7909], ["O", 0.027, 0.1225, 0.7035], ["Hf", 0.5639, 0.0525, 0.4148], ["Zr", 0.3144, 0.5551, 0.6362], ["O", 0.6829, 0.56, 0.6316], ["Hf", 0.8672, 0.8451, 0.4797], ["O", 0.7851, 0.2565, 0.7306], ["Hf", 0.6051, 0.8288, 0.6718], ["O", 0.9766, 0.527, 0.7248], ["O", 0.4468, 0.3916, 0.6352], ["Zr", 0.6178, 0.8239, 0.4008], ["O", 0.751, 0.4971, 0.8944], ["Zr", 0.0132, 0.5152, 0.3522], ["O", 0.9454, 0.3265, 0.5141], ["O", 0.3118, 0.4218, 0.3276], ["O", 0.4587, 0.7389, 0.7339], ["O", 0.0702, 0.7383, 0.6264], ["Hf", 0.4889, 0.4866, 0.3501], ["Hf", 0.8282, 0.7671, 0.7643], ["O", 0.1764, 0.5425, 0.6892], ["Hf", 0.0902, 0.5137, 0.4877], ["Hf", 0.5507, 0.1009, 0.6537], ["Zr", 0.129, 0.1455, 0.4833], ["O", 0.5894, 0.8697, 0.5804], ["Hf", 0.0775, 0.3047, 0.5759], ["O", 0.8728, 0.7063, 0.5345], ["O", 0.5119, 0.6509, 0.64], ["O", 0.7883, 0.5924, 0.7457], ["Hf", 0.7862, 0.2795, 0.5725], ["O", 0.2253, 0.4535, 0.8046], ["O", 0.1828, 0.0419, 0.3406], ["O", 0.4065, 0.9542, 0.5974], ["O", 0.1511, 0.4971, 0.5746], ["O", 0.7477, 0.6838, 0.8373], ["O", 0.2797, 0.8904, 0.7102], ["H", 0.2436, 0.7279, 0.2965], ["H", 0.1451, 0.1685, 0.271], ["H", 0.2156, 0.9577, 0.2416], ["H", 0.8302, 0.1064, 0.3311], ["H", 0.798, 0.5857, 0.9037], ["H", 0.5772, 0.7271, 0.8649], ["H", 0.4368, 0.2761, 0.8634], ["H", 0.5245, 0.8814, 0.8434]]}, "structure_after_r2scan": {"lattice_angstrom": [[12.271, 0.0, 0.0], [-6.135, 10.627, 0.0], [0.0, 0.0, 23.336]], "sites_fractional": [["Mo", 0.2012, 0.7587, 0.0805], ["Te", 0.8707, 0.4232, 0.006], ["Te", 0.8705, 0.4261, 0.1568], ["Mo", 0.3721, 0.0952, 0.081], ["Te", 0.0357, 0.7596, 0.0025], ["Te", 0.0326, 0.7553, 0.157], ["Mo", 0.2013, 0.2607, 0.0813], ["Te", 0.8685, 0.9275, 0.0048], ["Te", 0.8717, 0.9294, 0.1592], ["Mo", 0.3716, 0.5958, 0.0819], ["Te", 0.0377, 0.2601, 0.0027], ["Te", 0.0376, 0.2625, 0.1595], ["Mo", 0.5387, 0.9255, 0.0812], ["Te", 0.2063, 0.5944, 0.0035], ["Te", 0.2037, 0.5949, 0.1588], ["Mo", 0.5358, 0.4242, 0.082], ["Te", 0.2025, 0.0931, 0.0046], ["Te", 0.2028, 0.093, 0.1566], ["Mo", 0.7017, 0.7636, 0.0833], ["Te", 0.37, 0.4272, 0.0048], ["Te", 0.3697, 0.4269, 0.1586], ["Mo", 0.8727, 0.0969, 0.0817], ["Te", 0.5371, 0.7604, 0.004], ["Te", 0.5356, 0.761, 0.1605], ["Mo", 0.699, 0.2564, 0.0812], ["Te", 0.3709, 0.9267, 0.0042], ["Te", 0.372, 0.9261, 0.1567], ["Mo", 0.8689, 0.5936, 0.0797], ["Te", 0.5353, 0.2596, 0.0034], ["Te", 0.5362, 0.259, 0.1597], ["Mo", 0.0346, 0.9237, 0.0809], ["Te", 0.6994, 0.5981, 0.0073], ["Te", 0.7038, 0.5939, 0.1586], ["Mo", 0.0413, 0.4266, 0.0809], ["Te", 0.7033, 0.0915, 0.0043], ["Te", 0.7037, 0.0932, 0.1588], ["O", 0.7674, 0.0369, 0.7577], ["Hf", 0.1122, 0.3129, 0.3429], ["Hf", 0.3892, 0.7765, 0.5493], ["O", 0.7134, 0.1069, 0.6272], ["O", 0.9769, 0.5419, 0.5407], ["O", 0.1361, 0.9933, 0.6641], ["O", 0.8639, 0.8909, 0.5612], ["O", 0.9507, 0.5169, 0.4352], ["Hf", 0.4029, 0.0561, 0.5294], ["Hf", 0.1724, 0.3013, 0.7382], ["O", 0.0889, 0.1745, 0.403], ["O", 0.1125, 0.1239, 0.5747], ["Hf", 0.3354, 0.0954, 0.3816], ["O", 0.3492, 0.4724, 0.7126], ["O", 0.2757, 0.2122, 0.7118], ["O", 0.5642, 0.1618, 0.5686], ["O", 0.6587, 0.722, 0.722], ["Hf", 0.6423, 0.4786, 0.8143], ["O", 0.8937, 0.8032, 0.6724], ["O", 0.1501, 0.3039, 0.5008], ["O", 0.5074, 0.5174, 0.7877], ["O", 0.2317, 0.6981, 0.4969], ["O", 0.4768, 0.8617, 0.3709], ["O", 0.068, 0.4198, 0.2973], ["Hf", 0.5046, 0.5971, 0.5], ["Hf", 0.7728, 0.4069, 0.7133], ["O", 0.001, 0.3416, 0.4047], ["O", 0.7738, 0.9377, 0.6526], ["Hf", 0.985, 0.0059, 0.3602], ["Hf", 0.8313, 0.5316, 0.4866], ["O", 0.8164, 0.6622, 0.4307], ["Hf", 0.8669, 0.1571, 0.693], ["O", 0.6634, 0.2907, 0.6478], ["O", 0.596, 0.6631, 0.3492], ["O", 0.1961, 0.8806, 0.2582], ["O", 0.9477, 0.8455, 0.3139], ["O", 0.6623, 0.4019, 0.4364], ["Hf", 0.7584, 0.9905, 0.5635], ["O", 0.4113, 0.2386, 0.5459], ["O", 0.8205, 0.389, 0.3257], ["Hf", 0.214, 0.8871, 0.6333], ["O", 0.1856, 0.6994, 0.33], ["O", 0.4845, 0.7001, 0.8557], ["O", 0.0672, 0.1519, 0.2911], ["O", 0.4439, 0.7017, 0.4476], ["O", 0.56, 0.4733, 0.5247], ["O", 0.6587, 0.4954, 0.3282], ["Hf", 0.4187, 0.19, 0.75], ["O", 0.4467, 0.4685, 0.4342], ["Hf", 0.122, 0.0361, 0.7594], ["O", 0.8565, 0.5063, 0.6376], ["O", 0.3768, 0.5964, 0.5483], ["O", 0.2909, 0.7032, 0.6188], ["O", 0.3965, 0.1269, 0.6574], ["O", 0.5049, 0.1176, 0.3462], ["O", 0.1809, 0.5633, 0.4092], ["O", 0.8889, 0.1153, 0.3553], ["O", 0.6637, 0.7587, 0.4808], ["Hf", 0.0373, 0.5361, 0.6318], ["Hf", 0.0877, 0.4951, 0.7742], ["O", 0.2635, 0.9007, 0.3956], ["O", 0.0239, 0.9442, 0.441], ["Hf", 0.8617, 0.6655, 0.6189], ["O", 0.8049, 0.8549, 0.3893], ["O", 0.7419, 0.3808, 0.8021], ["O", 0.7481, 0.1929, 0.8657], ["O", 0.5248, 0.1075, 0.7438], ["O", 0.5722, 0.3735, 0.7308], ["Hf", 0.8548, 0.1754, 0.443], ["O", 0.2337, 0.0002, 0.5627], ["O", 0.2529, 0.6658, 0.7921], ["O", 0.4348, 0.9233, 0.4821], ["O", 0.9907, 0.4625, 0.8481], ["O", 0.6898, 0.9905, 0.4219], ["Zr", 0.672, 0.1058, 0.7918], ["Hf", 0.3833, 0.5832, 0.7908], ["O", 0.5249, 0.926, 0.6914], ["O", 0.2868, 0.1663, 0.45], ["Zr", 0.5391, 0.5206, 0.6959], ["O", 0.7294, 0.1141, 0.5167], ["O", 0.9765, 0.885, 0.7884], ["O", 0.9192, 0.1247, 0.6051], ["O", 0.0107, 0.3061, 0.7381], ["O", 0.4561, 0.2958, 0.3701], ["O", 0.4812, 0.2876, 0.8298], ["O", 0.4765, 0.1451, 0.4516], ["O", 0.9286, 0.3323, 0.6274], ["Hf", 0.4786, 0.3254, 0.4653], ["O", 0.5086, 0.93, 0.8207], ["Zr", 0.3767, 0.8338, 0.7543], ["Zr", 0.1101, 0.8292, 0.3327], ["O", 0.7239, 0.3869, 0.5393], ["O", 0.952, 0.6502, 0.3395], ["Hf", 0.9654, 0.9811, 0.635], ["O", 0.716, 0.2084, 0.4091], ["Hf", 0.8208, 0.3732, 0.8731], ["Hf", 0.3048, 0.7475, 0.4156], ["Zr", 0.6561, 0.3176, 0.3607], ["Hf", 0.2795, 0.1902, 0.6238], ["O", 0.1969, 0.3284, 0.6363], ["O", 0.1382, 0.1807, 0.8005], ["Hf", 0.7955, 0.6795, 0.3489], ["Hf", 0.578, 0.3632, 0.5942], ["O", 0.9, 0.0529, 0.4861], ["O", 0.2785, 0.0494, 0.7893], ["O", 0.0134, 0.104, 0.7016], ["Hf", 0.5526, 0.0365, 0.4133], ["Zr", 0.3018, 0.5379, 0.6354], ["O", 0.6723, 0.5428, 0.6307], ["Hf", 0.8552, 0.8258, 0.4789], ["O", 0.7719, 0.2393, 0.7298], ["Hf", 0.5914, 0.8079, 0.6696], ["O", 0.9644, 0.5099, 0.7238], ["O", 0.4361, 0.3692, 0.6354], ["Zr", 0.6076, 0.8084, 0.4004], ["O", 0.7127, 0.4579, 0.8968], ["Zr", 0.0001, 0.4986, 0.3506], ["O", 0.9332, 0.3093, 0.513], ["O", 0.2995, 0.404, 0.3285], ["O", 0.4401, 0.7156, 0.7294], ["O", 0.0583, 0.7219, 0.6254], ["Hf", 0.4764, 0.4705, 0.3501], ["Hf", 0.8131, 0.7477, 0.7639], ["O", 0.165, 0.5262, 0.6884], ["Hf", 0.08, 0.4961, 0.4861], ["Hf", 0.5404, 0.0821, 0.653], ["Zr", 0.1159, 0.1279, 0.4827], ["O", 0.5769, 0.8498, 0.5784], ["Hf", 0.0648, 0.2871, 0.5752], ["O", 0.8614, 0.6878, 0.5335], ["O", 0.5011, 0.6303, 0.6377], ["O", 0.7697, 0.5737, 0.7425], ["Hf", 0.7751, 0.2633, 0.5717], ["O", 0.2117, 0.4336, 0.8018], ["O", 0.1698, 0.0264, 0.342], ["O", 0.3951, 0.9355, 0.5955], ["O", 0.139, 0.4793, 0.5737], ["O", 0.7343, 0.6614, 0.8367], ["O", 0.2675, 0.8719, 0.7098], ["H", 0.2313, 0.7032, 0.2957], ["H", 0.1391, 0.1519, 0.2741], ["H", 0.2132, 0.9635, 0.2465], ["H", 0.8236, 0.099, 0.328], ["H", 0.7462, 0.5398, 0.9149], ["H", 0.5653, 0.7064, 0.8625], ["H", 0.4283, 0.2512, 0.8628], ["H", 0.5145, 0.864, 0.8425]]}, "definitions": "The barrier for holes is the channel's valence edge less the insulator's, and that for electrons is the insulator's conduction edge less the channel's. By our own rule, the glass's valence edge passes over one filled level for every 20 anions, which in oxides usually puts it 0.2 to 0.7 eV under the highest, and with nitrogen can put it further. Its conduction edge passes over up to as many empty levels that are spread over fewer than ten atoms.", "run_times": ["r²SCAN and HSE06 on the channel in our DFT code, 2 runs (3 to 12 atoms): 17 to 235 s each on 16 vCPUs (AMD EPYC, Intel Xeon).", "melt, quench and vibrations of the glass with PET-MAD, 6 runs (105 atoms): 1,433 to 2,146 s each on 4 vCPUs (AMD EPYC).", "r²SCAN relaxation of the glass in our DFT code, 6 runs (105 atoms): 159 to 619 s each on 16 vCPUs (AMD EPYC, Intel Xeon).", "levels of the glass in our DFT code, once with HSE06 and twice with dielectric-dependent PBE0, 6 runs (105 atoms): 418 to 557 s each on 16 vCPUs (AMD EPYC).", "melt and quench of the film with PET-MAD, 16 runs (147 atoms): 833 to 2,819 s each on 4 vCPUs (AMD EPYC, Intel Xeon).", "relaxation of the sheet on the film with PET-MAD and D3, 16 runs (183 atoms): 457 to 833 s each on 4 vCPUs (AMD EPYC).", "r²SCAN+rVV10 relaxation of the stack in our DFT code, 16 runs (183 atoms): 135 to 378 s each on 16 vCPUs (AMD EPYC, Intel Xeon)."]}